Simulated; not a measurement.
{"formula": "Pr3Sb5O12", "space_group": "I-43m", "property": "dielectric response", "method": {"name": "r²SCAN perturbation theory, at 0 K", "program": "our DFT code", "known_error": "In our tests against measurements, in r²SCAN, electronic permittivities of main-group and closed-shell compounds were typically 4% too high (65 crystals), and static ones under 20 were 4% off (85, mostly measured at room temperature); in oxides with 4f in the core, three electronic ones were within 7% and four static ones under 30 were 1 to 22% off."}, "notes": ["The indices and the reflectance, at normal incidence, hold well below the gap and above the vibrations, and the polarisability is by Clausius and Mossotti's relation.", "Tensors have x along a and y in the plane of a and b, and a Born tensor is that of the atom at its site's listed position, with a row for each direction of the field. An element's sites are numbered in the structure's order.", "The listed frequencies are harmonic, at Γ and transverse, with each degenerate set given once. Stability away from Γ wasn't calculated.", "The static permittivity is for a cell that keeps its shape, so it leaves out any part from a piezoelectric strain.", "The values leave out spin–orbit coupling.", "The remaining notes are on the crystal's structure and ground state.", "Pr is calculated as trivalent, with its 4f electrons held in the core, so their moment and levels are left out. Its PAW file is pslibrary's, regenerated with an added f projector that was set by agreement with VASP.", "Pr's filled 4f level can really lie above the anions' bands, and narrow the gap greatly.", "The gap in r²SCAN is usually too narrow, unless a real 4f level lies inside it.", "The ground state's values with spin–orbit coupling are our DFT code's without it, plus the changes that VASP finds in r²SCAN, since our DFT code can't add it with our PAW files that hold 4f electrons in the core."], "structure": {"cell": {"a": 11.112}, "sites": [["Pr", "12d", 0.25, 0.5, 0], ["Sb", "8c", 0.2476, 0.2476, 0.2476], ["Sb", "12e", 0.2797, 0, 0], ["O", "24g", 0.0971, 0.0971, 0.3897], ["O", "24g", 0.138, 0.138, 0.6671]], "relaxed_in": "r²SCAN", "starting_structure": "a measured one from the Crystallography Open Database"}, "values": {"static_permittivity": 19.9, "electronic_permittivity": 4.51, "ionic_permittivity": 15.4, "refractive_index": 2.12, "principal_refractive_indices": [2.123, 2.123, 2.123], "birefringence": 0.0, "reflectance_below_the_gap": 0.129, "electronic_polarisability_Å3_per_formula_unit": 44.1, "static_permittivity_tensor": [[19.9, 0, 0], [0, 19.9, 0], [0, 0, 19.9]], "electronic_permittivity_tensor": [[4.51, 0, 0], [0, 4.51, 0], [0, 0, 4.51]], "born_charges_e": [{"site": "Pr", "mean": 4.08, "tensor": [[4.86, 0, 0], [0, 3.69, 0.03], [0, -0.03, 3.69]]}, {"site": "Sb1", "mean": 3.59, "tensor": [[3.59, -0.68, -0.68], [-0.68, 3.59, -0.68], [-0.68, -0.68, 3.59]]}, {"site": "Sb2", "mean": 3.46, "tensor": [[2.25, 0, 0], [0, 4.06, -0.6], [0, -0.6, 4.06]]}, {"site": "O1", "mean": -2.5, "tensor": [[-2.61, -0.07, -0.57], [-0.07, -2.61, -0.57], [-0.42, -0.42, -2.29]]}, {"site": "O2", "mean": -2.46, "tensor": [[-2.76, -1.2, 0.04], [-1.2, -2.76, 0.04], [-0.68, -0.68, -1.86]]}], "infrared_active_frequencies_cm-1": [71, 92, 107, 132, 150, 171, 195, 240, 253, 279, 303, 365, 425, 531, 577, 621, 677], "permittivity_that_each_adds": [4.18, 0.31, 1.5, 3.48, 0.0, 0.86, 0.05, 1.21, 0.09, 0.12, 0.85, 0.27, 1.71, 0.32, 0.41, 0.0, 0.06], "other_optical_frequencies_cm-1": [53, 83, 99, 101, 110, 121, 134, 136, 139, 163, 208, 216, 230, 231, 237, 257, 284, 299, 318, 321, 365, 418, 458, 459, 501, 551, 560, 605, 637, 665, 685], "highest_polar_longitudinal_frequency_cm-1": 692}, "ground_state": {"method": "r²SCAN", "program": "our DFT code", "energy_above_hull_meV_per_atom": 0, "magnetic_order_without_4f_moments": "none"}, "notes_on_the_results": {"notes": ["Of the 15.4 that the ions add to the mean permittivity, 4.18 comes from the vibration at 71 cm⁻¹ (kinetic energy 63% Sb and 28% Pr), 3.48 from that at 132 cm⁻¹ (39% O, 34% Sb and 27% Pr) and 1.71 from that at 425 cm⁻¹ (93% O). The polar vibrations' mean frequency, weighted by what each adds and taken over inverse squares, is 110 cm⁻¹.", "The lowest optical vibration's kinetic energy is 64% Sb and 33% Pr, and the highest one's 93% O."]}, "run_times": {"this_property": ["Our DFT code, r²SCAN DFPT Γ-point phonons, permittivity and Born charges with their ground state (40 atoms, 3×3×3 k-mesh, 4×4×4 k-mesh for the field's response in a reduced basis): 15 min on 16 vCPUs (AMD EPYC)."]}}